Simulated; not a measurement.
{"formula": "SrAu5Ga2", "space_group": "Immm", "property": "Bader charges", "method": {"name": "r²SCAN, with Bader's analysis of the density", "program": "our DFT code", "known_error": "In our tests on over 100 crystals, our DFT code's and VASP's mean charges of an element differed by 0.01 e in the median, and by about 0.3 e at most, in perchlorates, where our DFT code's match a calculation with all the electrons."}, "notes": ["Sites are numbered by element in the order of the structure's list, and are given only where an element's atoms differ by 0.05 e or more.", "A Bader charge is not an oxidation state: in a salt it's usually smaller, and in an alloy it also counts how the atoms share the space.", "Our own script averages the atoms' charges, and gives any maximum of the density on a bond between two like atoms of a non-metal or metalloid to those atoms.", "Electrons between the atoms, as in an electride, count as an atom's unless the density has a maximum there.", "The values leave out spin–orbit coupling."], "structure": {"cell": {"a": 4.271, "b": 7.162, "c": 10.666}, "sites": [["Sr", "2a", 0, 0, 0], ["Au", "2d", 0.5, 0, 0.5], ["Au", "8l", 0, 0.1991, 0.3616], ["Ga", "4j", 0.5, 0, 0.257]], "relaxed_in": "r²SCAN", "starting_structure": "a calculated one from the Alexandria database"}, "values": {"mean_charges_e": {"Sr": 1.49, "Au": -0.53, "Ga": 0.59}, "charges_of_unlike_sites_e": {"Au1": -0.39, "Au2": -0.57}, "mean_basin_volumes_Å3": {"Sr": 19.0, "Au": 23.1, "Ga": 14.4}}, "ground_state": {"method": "r²SCAN", "program": "our DFT code", "energy_above_hull_meV_per_atom": 30, "magnetic_order": "none"}, "run_times": {"this_property": ["Our DFT code, r²SCAN single point with Bader charges (8 atoms, 540 k-points): 27 s on 4 vCPUs (AMD EPYC)."]}}